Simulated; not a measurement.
{"formula": "Mg6PdCd2", "space_group": "P-62m", "property": "plasma frequency and Fermi velocity", "method": {"name": "r²SCAN", "program": "The DFT code and BoltzTraP2 26.3.1", "known_error": "In our tests on 28 metals, its plasma frequencies missed the measured ones by 13% in the median and were mostly too high, most of all in the magnets Fe and FeSn, at 1.7 and 2.6 times the measured."}, "notes": ["BoltzTraP2 interpolated the bands from 630 irreducible k-points. The sums over the Fermi surface are at 300 K, without spin–orbit coupling. The plasma frequency is Drude's, unscreened. All electrons are taken to have one mean free path λ, which isn't calculated. Correlations that make electrons heavier are left out."], "values": {"plasma_frequency_eV": 5.94, "rms_fermi_velocity_1e5_m_per_s": 9.29, "resistivity_times_mean_free_path_1e-16_ohm_m2": 13.8, "lowest_plasma_frequency_eV": 5.59, "highest_plasma_frequency_eV": 6.1, "resistivity_times_mean_free_path_along_best_axis_1e-16_ohm_m2": 13.3, "resistivity_times_mean_free_path_along_worst_axis_1e-16_ohm_m2": 14.9}, "structure": {"cell": {"a": 8.075, "c": 3.238}, "sites": [["Mg", "3f", 0.3693, 0, 0], ["Mg", "3g", 0.7343, 0, 0.5], ["Pd", "1a", 0, 0, 0], ["Cd", "2d", "1/3", "2/3", 0.5]], "relaxed_in": "r²SCAN", "starting_structure": "a calculated one from the Open Quantum Materials Database"}, "ground_state": {"method": "r²SCAN", "program": "dft", "energy_above_hull_meV_per_atom": 0, "magnetic_order": "none"}, "notes_on_the_results": {"notes": ["The plasma frequency is 6.10 eV in the ab plane and 5.59 along c, with a root mean square of 5.94. On their own k-mesh, these sums have 0.32 states per eV and atom at the Fermi level.", "The resistivity times λ is 13.3 × 10⁻¹⁶ Ω m² in the ab plane and 14.9 along c, with a harmonic mean of 13.8."]}, "run_times": {"this_property": ["r²SCAN single point with band energies, 2 runs (9 atoms, 300 k-points): 37 s (bands at 56 k-points) and 40 s (bands at 110 k-points) on 4 vCPUs (Intel Xeon).", "r²SCAN single point with band energies, 5 runs (9 atoms, 300 k-points): from 18 s (bands at 320 k-points) to 50 s (bands at 630 k-points) on 16 vCPUs (Intel Xeon), summing to 2.3 min.", "BoltzTraP2, band interpolation and Boltzmann transport, 4 runs (9 atoms, 6 bands): from 9 s (56 irreducible k-points) to 14 s (630 irreducible k-points) on 4 vCPUs (AMD EPYC), summing to 45 s.", "Together these used 45 vCPU-minutes."]}}